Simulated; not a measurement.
{"formula": "BaAu2Zn3", "space_group": "C2/m", "property": "Bader charges", "method": {"name": "r²SCAN, with Bader's analysis of the density", "program": "our DFT code", "known_error": "In our tests on over 100 crystals, our DFT code's and VASP's mean charges of an element differed by 0.01 e in the median, and by about 0.3 e at most, in perchlorates, where our DFT code's match a calculation with all the electrons."}, "notes": ["Sites are numbered by element in the order of the structure's list, and are given only where an element's atoms differ by 0.05 e or more.", "A Bader charge is not an oxidation state: in a salt it's usually smaller, and in an alloy it also counts how the atoms share the space.", "Our own script averages the atoms' charges, and gives any maximum of the density on a bond between two like atoms of a non-metal or metalloid to those atoms.", "Electrons between the atoms, as in an electride, count as an atom's unless the density has a maximum there.", "The values leave out spin–orbit coupling."], "values": {"mean_charges_e": {"Ba": 1.31, "Au": -1.04, "Zn": 0.26}, "charges_of_unlike_sites_e": {"Au1": -1.1, "Au2": -0.99, "Zn1": 0.26, "Zn2": 0.3, "Zn3": 0.22}, "mean_basin_volumes_Å3": {"Ba": 28.2, "Au": 27.9, "Zn": 15.5}}, "structure": {"cell": {"a": 15.905, "b": 4.454, "c": 8.118, "beta": 114.8}, "sites": [["Ba", "4i", 0.1526, 0, 0.0844], ["Au", "4i", 0.1745, 0, 0.6364], ["Au", "4i", 0.4827, 0, 0.8136], ["Zn", "4i", 0.0092, 0, 0.3496], ["Zn", "4i", 0.3132, 0, 0.5458], ["Zn", "4i", 0.4085, 0, 0.3506]], "relaxed_in": "r²SCAN", "starting_structure": "a calculated one from the Alexandria database"}, "ground_state": {"method": "r²SCAN", "program": "our DFT code", "energy_above_hull_meV_per_atom": 48, "magnetic_order": "none"}, "notes_on_the_results": {"notes": ["The remaining notes are on the crystal's structure and ground state.", "The crystal lies 48 meV per atom above another structure of this formula, one from our own calculations in space group Cmcm."]}, "run_times": {"this_property": ["Our DFT code, r²SCAN single point with Bader charges (12 atoms, 384 k-points): 23 s on 16 vCPUs (AMD EPYC)."]}}